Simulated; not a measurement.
{"formula": "Ca8As5P", "space_group": "I-4", "property": "orbital make-up of the electronic states", "method": {"name": "r²SCAN+rVV10, with Löwdin's projections of the states", "program": "our DFT code", "known_error": "In our tests on 61 crystals, our DFT code and VASP agreed within 0.05 eV on a centre and 1 point on a share nine times in ten, but another choice of orbitals often changes a share by 10 to 60% of itself, and typically moves a centre by 0.1 eV, or by 0.3 for an early metal's d and 0.7 for a metal's p."}, "notes": ["Our DFT code projects the states on free atoms' orbitals, made orthogonal by Löwdin's method, and our own script averages over energy, so counts and shares are approximate.", "A shell's centre is the mean energy of the middle 80% of its filled states, over all its element's atoms, and its marks are the means around their 10% and 90% points. Its count includes its share of the bonds, so a formally empty shell has one too.", "Energies are from the Fermi level, and states are counted down to −17 eV. A shell may have gaps between its marks, so its centre is a mean and needn't be a level. Weight in a distant band can pull a mark far out, and the centre too.", "Densities of states are of both spins, and are converged to about 5%, except beside narrow peaks and in dips. Those at the Fermi level are averaged over about 0.1 eV, so beside a steep edge they take in its tail.", "The rest of the states lies in shells that aren't named, such as most elements' outer s, or in no orbital, as between the atoms. Most metals' empty p shells aren't projected on, so their neighbours' counts and shares take in part of that weight.", "The empty d shell of Ca is projected on for the shares, and not for the counts.", "The d shell of Ca is wide enough to take in part of the neighbours' states, so its weight at the Fermi level can be too high."], "values": {"filled_shells": {"As 4s": {"electrons_per_atom": 1.8, "centre_eV": -9.39, "lower_mark_eV": -9.8, "upper_mark_eV": -8.7}, "As 4p": {"electrons_per_atom": 4.8, "centre_eV": -1.22, "lower_mark_eV": -2.5, "upper_mark_eV": -0.3}, "P 3p": {"electrons_per_atom": 4.8, "centre_eV": -1.19, "lower_mark_eV": -2.4, "upper_mark_eV": -0.3}}, "states_at_the_fermi_level_per_eV_per_atom": 0.75, "mean_states_per_eV_per_atom_in_ranges_from_the_fermi_level": {"−1.5 to 0 eV": 1.01, "−0.3 to 0 eV": 0.74, "0 to 0.3 eV": 0.39, "0 to 1.5 eV": 0.096}, "shares_at_the_fermi_level_percent": {"As 4p": 66, "Ca 3d": 22, "P 3p": 9, "the rest": 2}, "states_at_the_fermi_level_per_eV_per_atom_of_its_element": {"Ca 3d": 0.29, "As 4s": 0.005, "As 4p": 1.38, "P 3p": 0.98}}, "structure": {"cell": {"a": 8.84, "c": 8.869}, "sites": [["Ca", "8g", 0.0693, 0.1838, 0.304], ["Ca", "8g", 0.071, 0.3225, 0.948], ["As", "2a", 0, 0, 0], ["As", "8g", 0.1242, 0.2506, 0.6261], ["P", "2c", 0, 0.5, 0.25]], "relaxed_in": "r²SCAN+rVV10", "starting_structure": "a calculated one from the Alexandria database"}, "ground_state": {"method": "r²SCAN+rVV10", "program": "our DFT code", "energy_above_hull_meV_per_atom": 50, "magnetic_order": "none"}, "notes_on_the_results": {"notes": ["Within 1.5 eV of the Fermi level the density of states, per eV and atom and averaged over about 0.1 eV, is highest (1.47) at −0.40 eV. It stays above half of that from −0.88 to −0.23 eV. Within 1.5 eV of the Fermi level it is lowest (0.000) at the upper end of that range.", "The remaining notes are on the crystal's structure and ground state.", "The ground state's Fermi level lies about 0.6 eV below a gap of about 1.9 eV, with 2 holes between them for every 14 atoms."]}, "run_times": {"this_property": ["Our DFT code, r²SCAN+rVV10 single point with density of states, 2 runs (14 atoms, 6×6×6 k-mesh, 11×11×11 k-mesh for the density of states): 81 s to 2.0 min each on 16 vCPUs (AMD EPYC).", "Of these, the runs added for the analysis of the shells (methods run: r²SCAN+rVV10) used 33 vCPU-minutes.", "Of these, the runs added for the analysis of the Fermi level (methods run: r²SCAN+rVV10) used 22 vCPU-minutes.", "A calculation may also rest on runs that weren't added for it."]}}